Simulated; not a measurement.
{"formula": "Pt4ZnAl3", "space_group": "I4/mmm", "property": "plasma frequency and Fermi velocity", "method": {"name": "r²SCAN", "program": "The DFT code and BoltzTraP2 26.3.1", "known_error": "In our tests on 28 metals, its plasma frequencies missed the measured ones by 13% in the median and were mostly too high, most of all in the magnets Fe and FeSn, at 1.7 and 2.6 times the measured."}, "notes": ["BoltzTraP2 interpolated the bands from 8846 irreducible k-points. The sums over the Fermi surface are at 300 K, without spin–orbit coupling. The plasma frequency is Drude's, unscreened. All electrons are taken to have one mean free path λ, which isn't calculated. Correlations that make electrons heavier are left out."], "structure": {"cell": {"a": 4.004, "c": 14.262}, "sites": [["Pt", "8g", 0, 0.5, 0.1282], ["Zn", "2a", 0, 0, 0], ["Al", "2b", 0, 0, 0.5], ["Al", "4e", 0, 0, 0.2484]], "relaxed_in": "r²SCAN", "starting_structure": "a calculated one from the Alexandria database"}, "values": {"plasma_frequency_eV": 6.63, "rms_fermi_velocity_1e5_m_per_s": 8.91, "resistivity_times_mean_free_path_1e-16_ohm_m2": 11.7, "lowest_plasma_frequency_eV": 5.23, "highest_plasma_frequency_eV": 8.78, "resistivity_times_mean_free_path_along_best_axis_1e-16_ohm_m2": 7.5, "resistivity_times_mean_free_path_along_worst_axis_1e-16_ohm_m2": 16.3}, "ground_state": {"method": "r²SCAN", "program": "dft", "energy_above_hull_meV_per_atom": 80, "magnetic_order": "none"}, "notes_on_the_results": {"notes": ["The plasma frequency is 5.23 eV in the ab plane and 8.78 along c, with a root mean square of 6.63. On their own k-mesh, these sums have 0.30 states per eV and atom at the Fermi level.", "The resistivity times λ is 16.3 × 10⁻¹⁶ Ω m² in the ab plane and 7.50 along c, with a harmonic mean of 11.7."]}, "run_times": {"this_property": ["r²SCAN single point with band energies, 2 runs (8 atoms, 400 k-points): 11 s (bands at 87 k-points) and 15 s (bands at 161 k-points) on 4 vCPUs (AMD EPYC).", "r²SCAN single point with band energies, 16 runs (8 atoms, 400 k-points): from 9 s (bands at 525 k-points) to 17 s (bands at 1,474 k-points) on 16 vCPUs, summing to 3.3 min.", "BoltzTraP2, band interpolation and Boltzmann transport, 5 runs (8 atoms, 5 bands): from 9 s (161 irreducible k-points) to 90 s (3,159 irreducible k-points) on 4 vCPUs (AMD EPYC), summing to 2.3 min.", "BoltzTraP2, band interpolation and Boltzmann transport (8 atoms, 5 bands, 8,846 irreducible k-points): 7.4 min on 32 vCPUs (AMD EPYC).", "Together these used 5.0 vCPU-hours."]}}